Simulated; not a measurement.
{"formula": "BaSrZn2F8", "space_group": "I-4", "property": "piezoelectric response", "method": {"name": "r²SCAN, from the Berry phases and stresses of strained cells, the Born charges and the vibrations at Γ, at 0 K", "program": "dft", "known_error": "In our tests of r²SCAN on three crystals like wurtzite, d₃₃ was 2 to 20% from the measured one, and a soft crystal's coefficients, or those whose electrons' and atoms' parts largely cancel, can be much further off."}, "notes": ["The coefficients are the independent ones of one domain, in Voigt's notation, with x along a and y in the plane of a and b. e is for a held strain, and d for a free crystal. Both change sign in the inverted crystal.", "The remaining notes are on the crystal's structure and ground state.", "The gap of a halide in r²SCAN is typically 25 to 35% too narrow, by our tests."], "caution": "Some of these results are doubtful; see the notes after them.", "values": {"largest_longitudinal_e_C_per_m2": 0.25, "largest_longitudinal_d_pC_per_N": null, "largest_shear_d_pC_per_N": null, "size_of_hydrostatic_d_pC_per_N": 0.0, "largest_longitudinal_g_mV_m_per_N": 69.7, "largest_thickness_coupling_k2_percent": 0.7, "largest_shear_thickness_coupling_k2_percent": null, "largest_clamped_film_e31f_C_per_m2": 0.4, "largest_harvesting_figure_GPa": null, "e_C_per_m2": {"e14": -0.24, "e15": -0.23, "e31": -0.02, "e36": 0.04}, "d_pC_per_N": null, "elastic_constants_GPa": {"C11": 87.6, "C12": 56.6, "C13": 46.4, "C33": 83.0, "C44": 18.4, "C66": 23.1, "C16": 11.0}}, "structure": {"cell": {"a": 5.549, "c": 12.07}, "sites": [["Ba", "2a", 0, 0, 0], ["Sr", "2c", 0, 0.5, 0.25], ["Zn", "2b", 0, 0, 0.5], ["Zn", "2d", 0, 0.5, 0.75], ["F", "8g", 0.1422, 0.2528, 0.4136], ["F", "8g", 0.1651, 0.751, 0.828]], "relaxed_in": "r²SCAN", "starting_structure": "a calculated one from the Alexandria database"}, "ground_state": {"method": "r²SCAN", "program": "dft", "energy_above_hull_meV_per_atom": 45, "magnetic_order": "none"}, "notes_on_the_results": {"notes": ["Strain coefficients, for a free crystal, as calculated but too unsure to count: d₁₄ = −13.1, d₁₅ = −12.7, d₃₁ = −2.0 and d₃₆ = 3.5 pC/N.", "The longitudinal e is largest in size along (x, y, z) = (−0.29, 0.76, 0.58), at +0.25 C/m². Of that, +0.01 comes from the electrons with the atoms held, and +0.24 from the atoms' shifts, to which the vibration at 58 cm⁻¹ (76% F and 16% Ba, by kinetic energy) gives +0.39.", "A plate's most nearly longitudinal thickness vibration has a coupling k² of up to 0.7%, with the plate's normal along (x, y, z) = (−0.25, 0.71, 0.65). Along it, the static permittivity with the cell held is 10.8, and the stiffness against stretching is 89 GPa. A shear thickness vibration's k² is too unsure to count as a result, since a small error in the forces would change it by more than a quarter.", "In a film that its substrate holds in the plane, the transverse coefficient e₃₁,f, which is the charge on its faces for a stretch in the plane, is up to 0.40 C/m² in size, with the film's normal along (x, y, z) = (−0.27, 0.77, 0.58). With that normal, e₃₁,f is −0.40 C/m² for a stretch along (x, y, z) = (0.33, −0.49, 0.81), against −0.13 for one across that. Of the −0.40, 0.00 comes from the electrons with the atoms held, and −0.40 from the atoms' shifts, to which the vibration at 58 cm⁻¹ (76% F and 16% Ba, by kinetic energy) gives −0.59. Its square over the permittivity is too unsure to count as a result, since a small error in the forces would change that by more than a quarter.", "The strain coefficients d are too unsure to count one by one, since together they would change by more than a quarter with C₁₁, C₂₂, … C₆₆ each 1 GPa stiffer and the vibrations stiffer by their likely error. Most of that change comes from the vibrations, the lowest of which is at 58 cm⁻¹. So stiffened, the largest longitudinal d would be 5.1 pC/N and the largest shear coefficient would be 13.1 pC/N. A plate's largest voltage coefficient g is less sensitive, and is 69.7 mV m/N in size, with the field along (x, y, z) = (−0.24, 0.72, 0.65). The crystal isn't polar, so an equal pressure on all sides gives no polarisation.", "Those oversensitive figures came out as follows: the shear k² 4.9%, e₃₁,f²/ε 1.6 GPa, the largest longitudinal d 7.1 pC/N and the largest shear coefficient 18.2 pC/N."]}, "run_times": {"this_property": ["r²SCAN DFPT Γ-point phonons, permittivity and Born charges with their ground state (12 atoms, 4×4×4 k-mesh, further k-points of its own for the field's response): 33 s on 16 vCPUs (Intel Xeon).", "r²SCAN single point with Berry-phase polarisation, 5 runs (12 atoms, 5×5×5 k-mesh): 13 to 34 s each on 4 vCPUs (Intel Xeon), summing to 2.1 min.", "Together these used 17 vCPU-minutes."]}}